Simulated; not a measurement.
{"material": "amorphous Ta₅₅Al₃₀Hf₁₅ oxide", "family": "amorphous high-κ oxides", "design": {"base": "Ta", "second": "Hf", "second_percent": 15, "third": "Al", "third_percent": 30, "fourth": null, "fourth_percent": 0, "nitrogen": 0}, "nominal_atomic_percent": {"Al": 9.6, "Hf": 4.8, "O": 68.0, "Ta": 17.6}, "method": "One cell of this glass, which learned potentials quenched from the melt and DFT then relaxed. One cell's values scatter about the glass's. Springs kept the hot anions from pairing. So fast a quench leaves more disorder than a real glass has, and the composition may really crystallise or unmix. VASP then calculated the cells in r²SCAN+rVV10 at one k-point, without spin. A cell counts as relaxed if no force is over 0.15 eV/Å. A learned potential proposes how the ions follow a strain or a field, and directions in which it slides are pinned. That can leave one cell's modulus a fifth too high. The moduli are Voigt's averages, an upper bound. Neighbours are counted within 1.32 times the cation's usual distance to its three nearest anions, and their means are over the cations. The mean bond length averages each kind of bond's median. The formation energy is from the elements' crystals and molecules, whose runs had their own cutoff and k-meshes, with no correction. The electrons' responses are plain r²SCAN's. The spectrum is of independent electrons on a finer mesh, with the empty bands raised by HSE06's shift. Tauc's line is fitted where α is 30,000 to 200,000 per cm, and no gap is given where it ends well below the cells' lowest transitions. The index is at 633 nm, from ε∞ in a finite field, with that spectrum's dispersion.", "check_against_measurements": {"summary": "Against measurements on dense films and bulk glasses of oxides and oxynitrides, this method's mean error, and its root-mean-square error in a change, were: density 1% low and 5% (45 cases); Young's modulus 18% low and 21% (29 cases); index 1% high and 3% (34 cases); dielectric constant κ 3% low and 37% (76 cases); Tauc gap 13% low and 23% (31 cases, and 1 with no value). Over amorphous materials of all sorts, they were 1% high and 2% for 50 bond lengths, and 1% high and 13% for 53 coordination numbers. No formation energy or thermal conductivity was compared.", "properties": {"density": {"bar": "met", "least_change_taken_as_resolved": "12%"}, "Young's modulus": {"bar": "missed, with an error in a change of 21% (23% among films), against a bar of 11% and 64% for predicting no change", "least_change_taken_as_resolved": "26%"}, "refractive index": {"bar": "missed, with an error in a change of 4.1% among films, against a bar of 3.5% and 19% for predicting no change", "least_change_taken_as_resolved": "7%"}, "dielectric constant κ": {"bar": "missed, with an error in a change of 37% (45% among films), against a bar of 15% and 90% for predicting no change", "least_change_taken_as_resolved": "57%"}, "Tauc gap": {"bar": "missed, with an error in a change of 23%, against a bar of 9% and 39% for predicting no change", "least_change_taken_as_resolved": "26%"}, "mean bond length": {"bar": "missed, with an error in a change of 2.7% among films, against a bar of 2% and 22% for predicting no change", "least_change_taken_as_resolved": "4%"}, "mean coordination number": {"bar": "missed, with an error in a change of 13% (15% among films), against a bar of 10% and 69% for predicting no change", "least_change_taken_as_resolved": "17%"}}}, "atoms_in_the_cell": {"Al": 10, "Hf": 5, "O": 70, "Ta": 18}, "density_g_per_cm3": 7.347, "youngs_modulus_gpa": 152.986, "mean_coordination": 5.697, "mean_bond_length_angstrom": 1.977, "formation_energy_ev_per_atom": -3.191, "static_dielectric_constant": 16.57, "refractive_index": 2.058, "tauc_gap_ev": 4.698, "bulk_modulus_gpa": 114.738, "shear_modulus_gpa": 59.864, "electronic_dielectric_constant": 4.088, "hse06_gap_between_levels_at_gamma_ev": 4.673, "failures": [], "structure_from_the_learned_potential": {"cubic_cell_side_angstrom": 10.832, "positions_angstrom": {"Al": [[3.987, 5.123, 5.347], [6.924, 4.453, 4.32], [6.87, 0.184, 4.243], [9.834, 1.491, 3.855], [1.916, 2.093, 0.518], [4.117, 0.726, 9.924], [0.108, 0.718, 7.959], [4.929, 10.456, 1.834], [9.003, 10.191, 5.858], [0.65, 5.188, 4.947]], "Hf": [[3.185, 2.849, 8.078], [8.161, 6.433, 1.528], [2.35, 2.637, 4.783], [8.375, 4.581, 9.516], [6.428, 6.042, 7.121]], "O": [[4.701, 10.26, 6.616], [0.289, 2.535, 0.099], [9.063, 10.463, 0.709], [6.123, 3.19, 3.446], [7.879, 5.507, 3.317], [1.272, 10.218, 7.902], [5.426, 3.387, 0.815], [0.144, 8.442, 10.231], [8.692, 0.116, 4.243], [10.51, 5.219, 9.068], [1.933, 4.702, 7.871], [7.462, 9.917, 6.642], [2.922, 3.127, 1.551], [7.661, 7.092, 5.733], [3.689, 4.123, 3.715], [4.276, 6.092, 6.96], [0.804, 3.528, 5.808], [10.078, 0.359, 9.462], [2.294, 5.834, 5.477], [3.01, 8.424, 7.916], [2.824, 10.342, 10.051], [3.379, 1.394, 3.507], [7.973, 7.983, 10.691], [2.797, 8.031, 0.358], [6.657, 1.26, 5.664], [4.67, 1.478, 8.346], [6.42, 4.782, 8.78], [6.241, 7.014, 2.046], [4.628, 7.617, 3.612], [1.34, 5.195, 0.71], [9.463, 1.883, 2.206], [5.126, 6.956, 10.472], [9.035, 2.681, 4.888], [10.257, 7.228, 1.557], [10.199, 5.362, 6.268], [2.796, 1.977, 9.879], [1.747, 6.719, 9.305], [8.378, 2.742, 10.443], [4.002, 4.262, 9.315], [0.695, 7.304, 6.922], [8.375, 6.144, 7.971], [8.309, 8.038, 3.008], [2.531, 6.774, 2.626], [7.142, 4.092, 6.1], [9.715, 0.746, 6.684], [7.119, 5.227, 0.239], [5.213, 10.118, 9.304], [9.47, 8.564, 8.071], [9.454, 5.395, 0.27], [2.577, 1.283, 6.421], [0.481, 9.515, 2.968], [3.486, 9.666, 2.473], [5.892, 0.709, 2.852], [7.288, 1.576, 8.06], [1.149, 4.214, 3.503], [1.603, 0.647, 1.472], [9.131, 3.359, 7.87], [5.405, 9.077, 0.902], [9.746, 8.671, 5.32], [5.691, 5.696, 4.916], [10.828, 6.597, 4.121], [4.134, 5.54, 1.287], [3.694, 3.522, 6.139], [6.175, 7.726, 8.235], [6.433, 9.304, 4.242], [7.523, 9.987, 9.207], [2.292, 9.771, 4.991], [4.562, 0.991, 0.817], [0.877, 2.322, 8.117], [0.789, 1.259, 4.095]], "Ta": [[0.256, 6.338, 10.639], [2.366, 6.569, 7.389], [6.525, 7.479, 3.966], [2.827, 10.24, 6.645], [9.511, 7.224, 6.77], [2.443, 4.948, 2.3], [9.571, 1.58, 0.389], [5.24, 4.93, 10.504], [10.179, 8.082, 3.339], [6.247, 0.054, 7.686], [1.987, 10.697, 3.092], [2.032, 8.78, 9.647], [0.125, 3.992, 7.571], [4.803, 2.48, 2.344], [4.217, 7.505, 1.714], [6.185, 8.512, 9.909], [9.192, 9.481, 9.941], [8.012, 2.43, 6.453]]}}, "structure_relaxed_by_dft": {"cubic_cell_side_angstrom": 10.778, "positions_angstrom": {"Al": [[3.98, 5.097, 5.305], [6.937, 4.412, 4.315], [6.83, 0.165, 4.261], [9.787, 1.499, 3.855], [1.887, 2.11, 0.505], [4.101, 0.721, 9.877], [0.11, 0.72, 7.931], [4.928, 10.39, 1.858], [8.972, 10.136, 5.854], [0.628, 5.132, 4.921]], "Hf": [[3.148, 2.821, 8.022], [8.139, 6.398, 1.517], [2.354, 2.625, 4.756], [8.342, 4.555, 9.48], [6.41, 6.005, 7.079]], "O": [[4.676, 10.191, 6.555], [0.272, 2.568, 0.071], [8.989, 10.428, 0.718], [6.114, 3.193, 3.415], [7.854, 5.501, 3.32], [1.251, 10.156, 7.861], [5.416, 3.354, 0.781], [0.121, 8.4, 10.158], [8.65, 0.125, 4.242], [10.455, 5.214, 9.031], [1.936, 4.669, 7.838], [7.408, 9.877, 6.572], [2.922, 3.092, 1.55], [7.649, 7.059, 5.698], [3.673, 4.101, 3.699], [4.272, 6.07, 6.911], [0.82, 3.492, 5.794], [10.026, 0.378, 9.428], [2.277, 5.788, 5.45], [3.007, 8.389, 7.861], [2.788, 10.309, 10.006], [3.366, 1.365, 3.482], [7.945, 7.941, 10.623], [2.765, 7.996, 0.36], [6.591, 1.287, 5.641], [4.658, 1.456, 8.291], [6.395, 4.752, 8.732], [6.212, 6.982, 2.019], [4.576, 7.517, 3.606], [1.359, 5.11, 0.673], [9.424, 1.91, 2.214], [5.046, 6.928, 10.418], [8.993, 2.711, 4.863], [10.234, 7.185, 1.538], [10.136, 5.312, 6.248], [2.798, 1.976, 9.834], [1.752, 6.691, 9.26], [8.282, 2.725, 10.414], [3.979, 4.246, 9.244], [0.69, 7.274, 6.901], [8.348, 6.135, 7.954], [8.271, 8.015, 2.97], [2.46, 6.751, 2.602], [7.128, 4.093, 6.098], [9.662, 0.767, 6.662], [7.084, 5.244, 0.22], [5.157, 10.048, 9.261], [9.408, 8.605, 7.986], [9.43, 5.309, 0.311], [2.561, 1.273, 6.389], [0.475, 9.47, 2.908], [3.475, 9.596, 2.457], [5.874, 0.713, 2.863], [7.256, 1.571, 8.043], [1.122, 4.16, 3.477], [1.565, 0.66, 1.437], [9.087, 3.333, 7.855], [5.396, 9.025, 0.912], [9.732, 8.65, 5.284], [5.686, 5.654, 4.89], [10.739, 6.531, 4.106], [4.12, 5.502, 1.307], [3.708, 3.499, 6.107], [6.14, 7.687, 8.182], [6.372, 9.246, 4.191], [7.462, 9.947, 9.16], [2.257, 9.709, 4.941], [4.566, 0.967, 0.819], [0.892, 2.301, 8.085], [0.786, 1.239, 4.084]], "Ta": [[0.26, 6.3, 10.617], [2.378, 6.523, 7.357], [6.487, 7.416, 3.93], [2.807, 10.171, 6.595], [9.473, 7.195, 6.736], [2.422, 4.921, 2.289], [9.509, 1.588, 0.398], [5.21, 4.904, 10.446], [10.129, 8.045, 3.338], [6.202, 0.053, 7.658], [1.97, 10.649, 3.058], [2.006, 8.75, 9.573], [0.123, 3.978, 7.552], [4.793, 2.457, 2.324], [4.177, 7.472, 1.695], [6.143, 8.461, 9.865], [9.143, 9.439, 9.892], [7.977, 2.412, 6.437]]}}, "run_times": ["melt and quench on the learned potential PET-MAD-S 1.6 (with VASP's single points, to correct its pressure), 6 runs (97 to 103 atoms): 3,412 to 7,111 s each on 4 vCPUs (AMD EPYC, Intel Xeon).", "r²SCAN+rVV10 relaxation in VASP, 6 runs (97 to 103 atoms): 498 to 3,508 s each on 16 vCPUs (AMD EPYC).", "r²SCAN response to a field in VASP, 4 runs (103 atoms): 1,654 to 2,386 s each on 16 vCPUs (AMD EPYC).", "r²SCAN+rVV10 force constants in VASP, 4 runs (103 atoms): 452 to 761 s each on 16 vCPUs (AMD EPYC, Intel Xeon).", "r²SCAN+rVV10 elastic constants in VASP, 6 runs (97 to 103 atoms): 921 to 2,188 s each on 16 vCPUs (AMD EPYC, Intel Xeon).", "HSE06 levels in VASP, 4 runs (103 atoms): 149 to 255 s each on 16 vCPUs (AMD EPYC, Intel Xeon).", "r²SCAN optical spectrum in VASP, 4 runs (103 atoms): 643 to 1,069 s each on 16 vCPUs (AMD EPYC)."]}